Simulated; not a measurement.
{"material": "amorphous SiO₂/largely crystalline HfO₂ with an oxide layer of 75% Mo and 25% Pb", "family": "dipole layers between amorphous silica and largely crystalline hafnia", "design": {"dopant": "Mo", "codopant": "Pb", "share": 25}, "added_cations_1e14_per_cm2": {"Mo": 5.44, "Pb": 1.81}, "method": "Learned potentials made this structure. NEP89 quenched the two films, and PET-MAD relaxed them, and then, with every mass set to 25 u, melted the middle of the stack at 5000 K, held it at 3200 K for 4.5 ps, cooled it to 1400 K in 9 ps and then to 100 K, and relaxed it. r²SCAN at 500 eV (PAW, Γ point, dipole correction) then relaxed it for up to 12 steps, towards 0.12 eV/Å. Atoms tagged 0 stayed where the potentials put them, and those tagged 2 moved as one body. The undoped stacks' and crystalline oxides' values were calculated beforehand in the DFT code, with the same PAW files. A threshold shift is the vacuum step of a blank, which is the same stack with a layer of HfO₂, less this stack's.", "check_against_measurements": "This method missed its check: for six elements, differences between mean shifts were 0.32 V off, where 0.25 was allowed and predicting no change gives 0.44. That supports a large change's direction, and not its size. The other quantities are unchecked. No measured shift was compared for Mo. No measured shift was compared for Pb.", "limits": "There is no silicon channel, gate metal or fixed charge, and the layer was put at the interface by hand. The potentials have no explicit long-range electrostatics. PET-MAD's energies favour large dipoles more than r²SCAN's do, so it probably exaggerates differences between layers. The slab's free faces can set its gap. The melt's height is fixed by an assumed volume for each oxide, which the added thickness mostly repeats.", "note": "This is one small glass. Its step scatters from glass to glass by 0.6 to 1.2 V, depending on the layer, so only the mean of many is a prediction. A state's shares are as the DFT code divides it among the atoms, and another division would give other shares.", "zero_of_the_shifts": "The blank only adds HfO₂ to HfO₂, which should shift nothing, yet its vacuum step lies 0.26 ± 0.05 V from that of the stack with no layer, for an unknown cause. So the zero of these shifts is unsure by about that much, and those from the blank were mostly more negative than the measured ones.", "threshold_shift_of_all_cells_V": {"mean": -0.467, "standard_error": 0.072, "cells": 124, "mean_from_the_stack_with_no_layer": -0.209}, "r2SCAN": {"vacuum_step_hafnia_less_silica_eV": -1.408, "slab_gap_eV": 1.938, "highest_filled_state_shares": {"O": 0.78, "Si": 0.04, "Hf": 0.0, "Mo": 0.01, "Pb": 0.18}, "lowest_empty_state_shares": {"O": 0.37, "Si": 0.0, "Hf": 0.04, "Mo": 0.58, "Pb": 0.0}, "threshold_shift_V": -0.232, "largest_force_left_eV_per_angstrom": 0.089, "dopants": {"Mo": {"effective_coordination_number": 3.95, "oxygen_bond_angstrom": 1.779, "share_of_its_oxygens_on_Si": 0.2, "share_of_its_oxygens_on_Hf": 0.56}, "Pb": {"effective_coordination_number": 3.38, "oxygen_bond_angstrom": 2.355, "share_of_its_oxygens_on_Si": 0.67, "share_of_its_oxygens_on_Hf": 0.17}}, "Si_O_Si_bridges": 42, "oxygens_on_one_Si": 12, "O_O_bonds": 0}, "HSE06_on_that_structure": {"vacuum_step_hafnia_less_silica_eV": -1.489, "slab_gap_eV": 2.828}, "structure_from_the_learned_potentials": {"cell_angstrom": [10.5, 10.5, 30.0], "elements": "O O Si O Si O Si O O O O Si O Si O O Si O O O O O O Si O O O O Si O O O Si Si Si O O Si O O Si O Si O O Si Si O O Si O Si Si O Si Si O O O O O O O O O O O Si O O Si Si O O Hf Hf O O O Hf Hf O O O O Hf Hf O Hf O Hf Hf O O O O O O O Hf Hf O O O O O O O O O Hf Hf O O O Hf Hf O O Hf O Hf O O O O Hf O Hf Hf O Hf Hf O O O O O Hf O Hf O O O O O O Mo O Mo Pb O Mo O O O O O O Mo O O O O O O Pb Mo O O O Mo", "tags": "0000110011101101010100000011000010000101101100111010111101000110010010101112212211121221222121112122111121111221121212222122211122211222121212211111111111111111111111111111", "positions_angstrom": [[2.664, 7.051, 7.251], [5.564, 3.476, 7.723], [6.219, 0.589, 6.753], [2.446, 10.055, 8.663], [3.278, 6.01, 12.382], [8.772, 9.708, 11.788], [6.163, 3.412, 6.222], [1.375, 8.033, 5.219], [10.5, 8.747, 19.471], [6.491, 6.555, 9.74], [10.324, 7.16, 12.024], [8.824, 4.387, 7.04], [3.733, 5.362, 13.768], [7.105, 3.406, 16.259], [7.292, 1.156, 7.865], [0.32, 5.378, 10.224], [5.41, 6.345, 5.729], [4.019, 7.306, 9.484], [6.736, 7.254, 5.42], [4.693, 6.533, 11.767], [0.376, 8.959, 7.47], [8.032, 5.595, 7.72], [9.531, 3.603, 8.281], [0.558, 3.048, 8.303], [3.46, 4.846, 8.301], [6.916, 9.828, 6.018], [2.11, 1.653, 19.068], [6.174, 4.421, 12.452], [0.179, 8.973, 5.872], [4.008, 6.889, 5.035], [3.392, 2.081, 8.323], [5.607, 4.732, 5.405], [1.184, 4.241, 10.962], [7.649, 8.38, 6.21], [3.836, 6.4, 8.178], [9.908, 4.815, 5.9], [5.872, 1.86, 5.756], [0.904, 7.966, 12.915], [5.21, 6.528, 7.327], [1.025, 7.915, 9.748], [0.481, 2.378, 13.278], [7.77, 8.082, 7.821], [5.295, 7.377, 10.512], [8.991, 7.099, 9.769], [9.162, 8.438, 5.573], [3.307, 0.58, 7.7], [7.771, 6.778, 8.782], [4.233, 1.834, 15.97], [0.57, 3.726, 12.375], [0.934, 4.253, 5.794], [2.338, 7.296, 12.67], [4.21, 3.451, 8.587], [10.231, 10.317, 11.641], [0.463, 7.815, 14.495], [0.996, 9.348, 8.946], [10.189, 3.512, 16.107], [0.987, 2.714, 5.173], [2.596, 4.936, 11.364], [1.383, 4.032, 7.324], [1.86, 5.415, 5.161], [4.829, 0.07, 7.449], [1.187, 3.066, 9.817], [0.153, 10.306, 10.012], [2.594, 0.757, 6.246], [7.766, 3.491, 6.241], [10.279, 1.31, 12.303], [0.278, 0.039, 5.365], [2.464, 6.873, 5.631], [7.058, 1.717, 16.053], [0.528, 1.597, 7.554], [10.428, 6.92, 10.423], [1.073, 1.298, 6.024], [4.592, 5.228, 19.171], [6.534, 7.309, 13.72], [8.748, 5.107, 20.858], [2.465, 8.701, 24.545], [0.995, 8.704, 23.151], [1.965, 5.056, 19.287], [8.965, 8.712, 22.944], [2.467, 1.699, 24.544], [8.862, 8.734, 20.837], [6.714, 4.204, 14.968], [7.534, 7.048, 21.369], [1.319, 10.452, 24.965], [10.088, 1.562, 19.442], [2.466, 5.197, 24.542], [10.383, 3.45, 23.429], [10.074, 3.498, 21.247], [7.72, 5.202, 24.529], [3.764, 6.95, 24.914], [5.129, 6.951, 23.439], [3.494, 1.688, 20.885], [3.763, 10.45, 24.92], [4.815, 3.526, 21.234], [10.498, 7.183, 17.413], [4.022, 10.191, 14.067], [8.966, 1.701, 22.947], [7.607, 8.104, 19.194], [0.998, 5.2, 23.146], [5.127, 10.451, 23.441], [3.322, 5.16, 20.84], [4.6, 1.95, 19.144], [10.123, 10.433, 21.365], [4.939, 6.933, 21.328], [3.712, 8.705, 22.958], [8.666, 3.618, 16.629], [7.683, 10.32, 20.802], [2.274, 3.354, 20.998], [2.264, 10.483, 21.221], [6.241, 8.702, 23.145], [5.13, 3.45, 23.438], [0.749, 3.382, 19.415], [7.555, 3.334, 20.818], [6.243, 1.699, 23.152], [3.049, 4.4, 16.741], [10.384, 6.951, 23.427], [3.684, 8.844, 20.733], [9.016, 6.954, 24.897], [6.573, 10.449, 24.963], [7.718, 8.702, 24.53], [8.969, 5.203, 22.944], [6.004, 3.458, 19.47], [1.319, 3.451, 24.965], [9.014, 10.454, 24.907], [3.715, 1.698, 22.958], [2.853, 9.71, 18.917], [0.936, 0.007, 19.758], [0.899, 9.513, 12.485], [7.721, 1.7, 24.534], [10.381, 10.454, 23.432], [3.763, 3.447, 24.914], [3.511, 0.762, 17.797], [8.628, 1.541, 20.836], [6.243, 5.202, 23.144], [6.574, 3.455, 24.96], [1.322, 6.948, 24.96], [4.791, 10.469, 21.288], [9.014, 3.453, 24.9], [0.794, 6.772, 19.376], [3.715, 5.197, 22.958], [5.666, 5.7, 14.193], [0.997, 1.702, 23.149], [6.575, 6.953, 24.958], [4.982, 6.268, 16.193], [0.078, 5.043, 15.532], [5.795, 8.83, 10.955], [0.595, 3.169, 17.359], [6.356, 7.056, 19.889], [6.788, 1.838, 11.302], [10.106, 6.775, 15.771], [6.674, 9.368, 13.058], [6.148, 3.715, 17.5], [6.994, 0.62, 17.515], [5.015, 8.065, 19.221], [4.621, 3.379, 10.173], [8.211, 9.98, 17.311], [2.601, 6.989, 17.706], [7.319, 1.687, 18.945], [4.553, 2.176, 12.957], [3.212, 1.0, 14.778], [10.11, 6.83, 21.178], [2.287, 0.255, 16.143], [8.442, 6.906, 15.666], [10.267, 2.634, 14.723], [2.398, 7.135, 20.667], [5.387, 10.34, 17.546], [7.432, 10.484, 9.753], [5.523, 2.949, 11.752], [1.976, 1.848, 13.677], [9.965, 5.127, 19.251], [7.068, 5.39, 19.486], [3.796, 5.74, 17.425]]}, "structure_after_r2SCAN": {"cell_angstrom": [10.5, 10.5, 30.0], "elements": "O O Si O Si O Si O O O O Si O Si O O Si O O O O O O Si O O O O Si O O O Si Si Si O O Si O O Si O Si O O Si Si O O Si O Si Si O Si Si O O O O O O O O O O O Si O O Si Si O O Hf Hf O O O Hf Hf O O O O Hf Hf O Hf O Hf Hf O O O O O O O Hf Hf O O O O O O O O O Hf Hf O O O Hf Hf O O Hf O Hf O O O O Hf O Hf Hf O Hf Hf O O O O O Hf O Hf O O O O O O Mo O Mo Pb O Mo O O O O O O Mo O O O O O O Pb Mo O O O Mo", "tags": "0000110011101101010100000011000010000101101100111010111101000110010010101112212211121221222121112122111121111221121212222122211122211222121212211111111111111111111111111111", "positions_angstrom": [[2.664, 7.051, 7.251], [5.564, 3.476, 7.723], [6.219, 0.589, 6.753], [2.446, 10.055, 8.663], [3.478, 5.917, 12.34], [8.962, 9.603, 11.866], [6.163, 3.412, 6.222], [1.375, 8.033, 5.219], [11.312, 8.566, 19.022], [6.569, 6.522, 9.722], [10.526, 7.096, 11.98], [8.824, 4.387, 7.04], [4.058, 5.164, 13.62], [7.698, 3.351, 15.829], [7.292, 1.156, 7.865], [0.409, 5.344, 10.15], [5.41, 6.345, 5.729], [4.074, 7.287, 9.494], [6.736, 7.254, 5.42], [4.886, 6.503, 11.739], [0.376, 8.959, 7.47], [8.032, 5.595, 7.72], [9.531, 3.603, 8.281], [0.558, 3.048, 8.303], [3.46, 4.846, 8.301], [6.916, 9.828, 6.018], [2.883, 1.495, 18.59], [6.478, 4.262, 12.135], [0.179, 8.973, 5.872], [4.008, 6.889, 5.035], [3.392, 2.081, 8.323], [5.607, 4.732, 5.405], [1.318, 4.241, 10.887], [7.649, 8.38, 6.21], [3.836, 6.4, 8.178], [9.908, 4.815, 5.9], [5.872, 1.86, 5.756], [1.131, 7.936, 12.813], [5.21, 6.528, 7.327], [1.122, 7.876, 9.698], [0.764, 2.285, 13.104], [7.77, 8.082, 7.821], [5.398, 7.388, 10.466], [9.084, 7.099, 9.738], [9.162, 8.438, 5.573], [3.307, 0.58, 7.7], [7.838, 6.774, 8.781], [4.896, 1.53, 15.478], [0.772, 3.69, 12.301], [0.934, 4.253, 5.794], [2.549, 7.199, 12.694], [4.21, 3.451, 8.587], [10.38, 10.243, 11.59], [0.662, 7.914, 14.382], [1.032, 9.308, 8.917], [10.682, 3.493, 15.83], [0.987, 2.714, 5.173], [2.728, 4.959, 11.252], [1.383, 4.032, 7.324], [1.86, 5.415, 5.161], [4.829, 0.07, 7.449], [1.256, 3.04, 9.776], [0.137, 10.244, 9.936], [2.594, 0.757, 6.246], [7.766, 3.491, 6.241], [10.477, 1.256, 12.161], [0.278, 0.039, 5.365], [2.464, 6.873, 5.631], [7.815, 1.685, 15.535], [0.528, 1.597, 7.554], [10.53, 6.881, 10.375], [1.073, 1.298, 6.024], [5.293, 5.031, 18.706], [6.952, 7.18, 13.395], [9.481, 4.93, 20.389], [3.236, 8.514, 24.063], [1.766, 8.517, 22.669], [2.74, 4.857, 18.834], [9.736, 8.525, 22.462], [3.238, 1.512, 24.062], [9.64, 8.553, 20.356], [7.311, 4.192, 14.558], [8.294, 6.861, 20.883], [2.09, 10.265, 24.483], [10.858, 1.375, 18.975], [3.237, 5.01, 24.06], [11.154, 3.263, 22.947], [10.827, 3.302, 20.79], [8.49, 5.015, 24.047], [4.535, 6.762, 24.432], [5.9, 6.764, 22.957], [4.25, 1.49, 20.414], [4.534, 10.263, 24.438], [5.591, 3.35, 20.761], [10.863, 6.995, 17.156], [4.168, 9.972, 13.592], [9.737, 1.514, 22.465], [8.406, 7.929, 18.704], [1.769, 5.012, 22.664], [5.898, 10.264, 22.959], [4.085, 4.977, 20.392], [5.371, 1.733, 18.703], [10.896, 10.252, 20.876], [5.729, 6.755, 20.839], [4.482, 8.518, 22.477], [9.182, 3.693, 16.401], [8.456, 10.138, 20.334], [3.044, 3.164, 20.565], [3.026, 10.3, 20.737], [7.012, 8.515, 22.663], [5.901, 3.263, 22.956], [1.503, 3.19, 19.003], [8.32, 3.155, 20.323], [7.014, 1.512, 22.67], [3.662, 4.123, 16.355], [11.155, 6.764, 22.945], [4.464, 8.655, 20.237], [9.787, 6.767, 24.415], [7.344, 10.262, 24.481], [8.489, 8.515, 24.048], [9.74, 5.016, 22.462], [6.74, 3.27, 19.0], [2.09, 3.264, 24.483], [9.785, 10.267, 24.425], [4.486, 1.511, 22.476], [3.663, 9.533, 18.437], [1.718, -0.169, 19.262], [1.15, 9.455, 12.286], [8.492, 1.513, 24.052], [11.152, 10.267, 22.95], [4.534, 3.26, 24.432], [4.291, 0.598, 17.315], [9.394, 1.356, 20.356], [7.014, 5.015, 22.662], [7.345, 3.268, 24.478], [2.092, 6.761, 24.478], [5.557, 10.274, 20.812], [9.785, 3.266, 24.418], [1.545, 6.583, 18.906], [4.486, 5.01, 22.476], [6.067, 5.579, 13.835], [1.768, 1.515, 22.668], [7.346, 6.766, 24.476], [5.48, 6.081, 15.85], [0.565, 4.985, 15.165], [5.939, 8.839, 10.848], [1.184, 3.104, 16.982], [7.137, 6.886, 19.382], [6.925, 1.672, 11.012], [10.419, 6.658, 15.524], [6.924, 9.287, 12.947], [6.658, 3.494, 17.028], [7.789, 0.519, 16.952], [5.785, 7.87, 18.717], [4.649, 3.318, 10.158], [9.003, 9.88, 16.705], [3.065, 6.764, 17.243], [8.089, 1.513, 18.435], [4.814, 2.042, 12.836], [3.63, 0.881, 14.37], [10.87, 6.659, 20.725], [2.794, 0.24, 15.842], [8.747, 6.7, 15.485], [10.588, 2.496, 14.552], [3.181, 6.949, 20.192], [6.198, 10.218, 17.017], [7.714, 10.331, 9.562], [5.726, 2.795, 11.558], [2.268, 1.746, 13.416], [10.731, 4.937, 18.837], [7.815, 5.21, 18.966], [4.312, 5.5, 17.062]]}, "run_times": ["melt and quench of 2 cells with the learned potential PET-MAD, 64 runs (172 atoms): 2,298 to 9,386 s each on 4 vCPUs (AMD EPYC, Intel Xeon).", "r²SCAN relaxation, 128 runs (172 atoms): 112 to 1,208 s each on 16 vCPUs (AMD EPYC, Intel Xeon).", "HSE06 single point, 4 runs (172 atoms): 526 to 946 s each on 16 vCPUs (AMD EPYC, Intel Xeon)."]}